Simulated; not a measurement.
{"series": "A film of a tetragonal (P4mm) perovskite-type crystal (001), 25 cation planes thick, ending in AO, at the polar bulk's lattice, between Pt(001) electrodes", "what_changes": "the film", "about": "These values are gathered from the members' own records, and the series may have further members that aren't given here. A pair of members is compared in the methods that have both. The methods disagree on it if two put it in opposite orders, each by more than any stated margin, and it's otherwise too close to tell if one is within that margin. Signs are counted likewise. A percentage is null where the mean size is within the margin. Agreement between methods doesn't show that they're right.", "quantities": [{"quantity": "the electron barrier at the top electrode, with the polarisation pointing towards it, with HSE06's band edges, in eV", "methods_and_checks": ["Each is a shorted, periodic stack at 0 K, relaxed in r²SCAN+rVV10 in VASP from one domain, with interfaces that the learned potential PET-MAD proposed. The other methods are single points on that structure. The electrodes are strained onto the film, by amounts and in cells that can differ between members. An alloy is one ordered arrangement. A stack with an electrode of pure Fe, Co or Ni has collinear spin, and any other has no spin, even if it's magnetic. A barrier is the distance from the Fermi level to the film's band edge, extrapolated to its outermost cations along the straight line of the electrostatic potential at its middle's atoms, whose slope is the field. In a polar (001) fluorite that line is fitted with a tail from each face, which falls to 31% a plane, so its field is the one that the middle would have without the faces' distortions. The values with HSE06's edges are r²SCAN+rVV10's, moved by HSE06's shift of the edge in the film's bulk, so for one bulk their changes are r²SCAN+rVV10's own. These ideal interfaces miss our marks against measured ones, which are rough, oxidised and full of defects. Our 52 barriers with HSE06's edges are a mean of 0.6 eV (28%) off, counting three that we couldn't calculate as wholly wrong, and their changes between electrodes 0.47 eV (94%), with 71% of signs right. In GaN the Fermi level always came out too near the valence band, by up to 1.2 eV. In our own tests, HSE06 in the whole stack differed from its edges alone by a mean of 0.15 eV, and by up to 0.7 (25%). An electrode twice as thick moved two stacks' barriers by up to 0.07 eV (3%), and Quantum ESPRESSO matched VASP's PBEsol barriers to a mean of 0.01 eV (under 1%). Faces of nearly the same energy can have very different barriers, and the search can miss a lower one. Between HfO₂, Hf₀.₅Zr₀.₅O₂ and ZrO₂ on one electrode, beyond the usual shift between those films, 30% of the barriers differed by over 0.25 eV (14% of their mean), and the worst by 2.5 eV, which can reverse the change on switching. So such a difference may come from the face that was found, and not from the film or electrode."], "members": [{"member": "BaTiO₃", "note": "Its cell has 16 Å², with an electrode strained by up to 1%.", "HSE06's edges on r²SCAN+rVV10's line-up": 1.46}, {"member": "PbTiO₃", "note": "Its cell has 15 Å², with an electrode strained by up to 1%.", "HSE06's edges on r²SCAN+rVV10's line-up": 1.43}]}, {"quantity": "the electron barrier at the top electrode, with the polarisation pointing towards it, in eV", "methods_and_checks": ["Each is a shorted, periodic stack at 0 K, relaxed in r²SCAN+rVV10 in VASP from one domain, with interfaces that the learned potential PET-MAD proposed. The other methods are single points on that structure. The electrodes are strained onto the film, by amounts and in cells that can differ between members. An alloy is one ordered arrangement. A stack with an electrode of pure Fe, Co or Ni has collinear spin, and any other has no spin, even if it's magnetic. A barrier is the distance from the Fermi level to the film's band edge, extrapolated to its outermost cations along the straight line of the electrostatic potential at its middle's atoms, whose slope is the field. In a polar (001) fluorite that line is fitted with a tail from each face, which falls to 31% a plane, so its field is the one that the middle would have without the faces' distortions. These ideal interfaces miss our marks against measured ones, which are rough, oxidised and full of defects. Our 52 barriers with HSE06's edges are a mean of 0.6 eV (28%) off, counting three that we couldn't calculate as wholly wrong, and their changes between electrodes 0.47 eV (94%), with 71% of signs right. In GaN the Fermi level always came out too near the valence band, by up to 1.2 eV. In our own tests, HSE06 in the whole stack differed from its edges alone by a mean of 0.15 eV, and by up to 0.7 (25%). An electrode twice as thick moved two stacks' barriers by up to 0.07 eV (3%), and Quantum ESPRESSO matched VASP's PBEsol barriers to a mean of 0.01 eV (under 1%). Faces of nearly the same energy can have very different barriers, and the search can miss a lower one. Between HfO₂, Hf₀.₅Zr₀.₅O₂ and ZrO₂ on one electrode, beyond the usual shift between those films, 30% of the barriers differed by over 0.25 eV (14% of their mean), and the worst by 2.5 eV, which can reverse the change on switching. So such a difference may come from the face that was found, and not from the film or electrode."], "members": [{"member": "BaTiO₃", "note": "Its cell has 16 Å², with an electrode strained by up to 1%.", "r²SCAN+rVV10": 1.07, "PBEsol": 0.9, "LDA": 0.81, "RPBE": 0.93, "TASK": 1.31}, {"member": "PbTiO₃", "note": "Its cell has 15 Å², with an electrode strained by up to 1%.", "r²SCAN+rVV10": 0.91, "PBEsol": 0.73, "LDA": 0.66, "RPBE": 0.74, "TASK": 1.1}], "agreement": {"margin": 0.05, "all methods": {"on_each_member's_sign": {"agree": 2, "disagree": 0}, "on_each_pair's_order": {"agree": 1, "disagree": 0}}, "PBEsol against r²SCAN+rVV10": {"on_each_member's_sign": {"agree": 2, "disagree": 0}, "on_each_pair's_order": {"agree": 1, "disagree": 0}, "mean_difference": -0.175, "mean_absolute_difference_as_percent_of_the_mean_size": 17.7, "mean_absolute_difference_in_changes_between_members_as_percent_of_their_mean_size": 6.3}, "LDA against r²SCAN+rVV10": {"on_each_member's_sign": {"agree": 2, "disagree": 0}, "on_each_pair's_order": {"agree": 1, "disagree": 0}, "mean_difference": -0.255, "mean_absolute_difference_as_percent_of_the_mean_size": 25.8, "mean_absolute_difference_in_changes_between_members_as_percent_of_their_mean_size": 6.3}, "RPBE against r²SCAN+rVV10": {"on_each_member's_sign": {"agree": 2, "disagree": 0}, "on_each_pair's_order": {"agree": 1, "disagree": 0}, "mean_difference": -0.155, "mean_absolute_difference_as_percent_of_the_mean_size": 15.7, "mean_absolute_difference_in_changes_between_members_as_percent_of_their_mean_size": 18.8}, "TASK against r²SCAN+rVV10": {"on_each_member's_sign": {"agree": 2, "disagree": 0}, "on_each_pair's_order": {"agree": 1, "disagree": 0}, "mean_difference": 0.215, "mean_absolute_difference_as_percent_of_the_mean_size": 21.7, "mean_absolute_difference_in_changes_between_members_as_percent_of_their_mean_size": 31.2}}}, {"quantity": "the electron barrier at the top electrode, with the polarisation pointing away from it, with HSE06's band edges, in eV", "methods_and_checks": ["Each is a shorted, periodic stack at 0 K, relaxed in r²SCAN+rVV10 in VASP from one domain, with interfaces that the learned potential PET-MAD proposed. The other methods are single points on that structure. The electrodes are strained onto the film, by amounts and in cells that can differ between members. An alloy is one ordered arrangement. A stack with an electrode of pure Fe, Co or Ni has collinear spin, and any other has no spin, even if it's magnetic. A barrier is the distance from the Fermi level to the film's band edge, extrapolated to its outermost cations along the straight line of the electrostatic potential at its middle's atoms, whose slope is the field. In a polar (001) fluorite that line is fitted with a tail from each face, which falls to 31% a plane, so its field is the one that the middle would have without the faces' distortions. The values with HSE06's edges are r²SCAN+rVV10's, moved by HSE06's shift of the edge in the film's bulk, so for one bulk their changes are r²SCAN+rVV10's own. These ideal interfaces miss our marks against measured ones, which are rough, oxidised and full of defects. Our 52 barriers with HSE06's edges are a mean of 0.6 eV (28%) off, counting three that we couldn't calculate as wholly wrong, and their changes between electrodes 0.47 eV (94%), with 71% of signs right. In GaN the Fermi level always came out too near the valence band, by up to 1.2 eV. In our own tests, HSE06 in the whole stack differed from its edges alone by a mean of 0.15 eV, and by up to 0.7 (25%). An electrode twice as thick moved two stacks' barriers by up to 0.07 eV (3%), and Quantum ESPRESSO matched VASP's PBEsol barriers to a mean of 0.01 eV (under 1%). Faces of nearly the same energy can have very different barriers, and the search can miss a lower one. Between HfO₂, Hf₀.₅Zr₀.₅O₂ and ZrO₂ on one electrode, beyond the usual shift between those films, 30% of the barriers differed by over 0.25 eV (14% of their mean), and the worst by 2.5 eV, which can reverse the change on switching. So such a difference may come from the face that was found, and not from the film or electrode."], "members": [{"member": "BaTiO₃", "note": "Its cell has 16 Å², with an electrode strained by up to 1%.", "HSE06's edges on r²SCAN+rVV10's line-up": 0.99}, {"member": "PbTiO₃", "note": "Its cell has 15 Å², with an electrode strained by up to 1%.", "HSE06's edges on r²SCAN+rVV10's line-up": 1.78}]}, {"quantity": "the electron barrier at the top electrode, with the polarisation pointing away from it, in eV", "methods_and_checks": ["Each is a shorted, periodic stack at 0 K, relaxed in r²SCAN+rVV10 in VASP from one domain, with interfaces that the learned potential PET-MAD proposed. The other methods are single points on that structure. The electrodes are strained onto the film, by amounts and in cells that can differ between members. An alloy is one ordered arrangement. A stack with an electrode of pure Fe, Co or Ni has collinear spin, and any other has no spin, even if it's magnetic. A barrier is the distance from the Fermi level to the film's band edge, extrapolated to its outermost cations along the straight line of the electrostatic potential at its middle's atoms, whose slope is the field. In a polar (001) fluorite that line is fitted with a tail from each face, which falls to 31% a plane, so its field is the one that the middle would have without the faces' distortions. These ideal interfaces miss our marks against measured ones, which are rough, oxidised and full of defects. Our 52 barriers with HSE06's edges are a mean of 0.6 eV (28%) off, counting three that we couldn't calculate as wholly wrong, and their changes between electrodes 0.47 eV (94%), with 71% of signs right. In GaN the Fermi level always came out too near the valence band, by up to 1.2 eV. In our own tests, HSE06 in the whole stack differed from its edges alone by a mean of 0.15 eV, and by up to 0.7 (25%). An electrode twice as thick moved two stacks' barriers by up to 0.07 eV (3%), and Quantum ESPRESSO matched VASP's PBEsol barriers to a mean of 0.01 eV (under 1%). Faces of nearly the same energy can have very different barriers, and the search can miss a lower one. Between HfO₂, Hf₀.₅Zr₀.₅O₂ and ZrO₂ on one electrode, beyond the usual shift between those films, 30% of the barriers differed by over 0.25 eV (14% of their mean), and the worst by 2.5 eV, which can reverse the change on switching. So such a difference may come from the face that was found, and not from the film or electrode."], "members": [{"member": "BaTiO₃", "note": "Its cell has 16 Å², with an electrode strained by up to 1%.", "r²SCAN+rVV10": 0.6, "PBEsol": 0.46, "LDA": 0.42, "RPBE": 0.5, "TASK": 0.75}, {"member": "PbTiO₃", "note": "Its cell has 15 Å², with an electrode strained by up to 1%.", "r²SCAN+rVV10": 1.26, "PBEsol": 1.05, "LDA": 1.0, "RPBE": 1.09, "TASK": 1.55}], "agreement": {"margin": 0.05, "all methods": {"on_each_member's_sign": {"agree": 2, "disagree": 0}, "on_each_pair's_order": {"agree": 1, "disagree": 0}}, "PBEsol against r²SCAN+rVV10": {"on_each_member's_sign": {"agree": 2, "disagree": 0}, "on_each_pair's_order": {"agree": 1, "disagree": 0}, "mean_difference": -0.175, "mean_absolute_difference_as_percent_of_the_mean_size": 18.8, "mean_absolute_difference_in_changes_between_members_as_percent_of_their_mean_size": 10.6}, "LDA against r²SCAN+rVV10": {"on_each_member's_sign": {"agree": 2, "disagree": 0}, "on_each_pair's_order": {"agree": 1, "disagree": 0}, "mean_difference": -0.22, "mean_absolute_difference_as_percent_of_the_mean_size": 23.7, "mean_absolute_difference_in_changes_between_members_as_percent_of_their_mean_size": 12.1}, "RPBE against r²SCAN+rVV10": {"on_each_member's_sign": {"agree": 2, "disagree": 0}, "on_each_pair's_order": {"agree": 1, "disagree": 0}, "mean_difference": -0.135, "mean_absolute_difference_as_percent_of_the_mean_size": 14.5, "mean_absolute_difference_in_changes_between_members_as_percent_of_their_mean_size": 10.6}, "TASK against r²SCAN+rVV10": {"on_each_member's_sign": {"agree": 2, "disagree": 0}, "on_each_pair's_order": {"agree": 1, "disagree": 0}, "mean_difference": 0.22, "mean_absolute_difference_as_percent_of_the_mean_size": 23.7, "mean_absolute_difference_in_changes_between_members_as_percent_of_their_mean_size": 21.2}}}, {"quantity": "the upward polarisation in the film's middle, as a share of the bulk's at the same strain, after relaxing from the upward state", "methods_and_checks": ["Each is a shorted, periodic stack at 0 K, relaxed in r²SCAN+rVV10 in VASP from one domain, with interfaces that the learned potential PET-MAD proposed. The other methods are single points on that structure. The electrodes are strained onto the film, by amounts and in cells that can differ between members. An alloy is one ordered arrangement. A stack with an electrode of pure Fe, Co or Ni has collinear spin, and any other has no spin, even if it's magnetic. The barriers' changes on switching also miss our mark. Eight are a mean of 0.7 eV (130%) from measured ones, which is worse than guessing no change. SrRuO₃'s screening length on BaTiO₃ is 2.1 and 3.4 times two measured ones. An electrode twice as thick moved two stacks' changes by 0.05 eV (14 and 10%). Faces of nearly the same energy can have very different barriers, and the search can miss a lower one. Between HfO₂, Hf₀.₅Zr₀.₅O₂ and ZrO₂ on one electrode, beyond the usual shift between those films, 30% of the barriers differed by over 0.25 eV (14% of their mean), and the worst by 2.5 eV, which can reverse the change on switching. So such a difference may come from the face that was found, and not from the film or electrode."], "members": [{"member": "BaTiO₃", "note": "Its cell has 16 Å², with an electrode strained by up to 1%.", "r²SCAN+rVV10": 1.09}, {"member": "PbTiO₃", "note": "Its cell has 15 Å², with an electrode strained by up to 1%.", "r²SCAN+rVV10": 0.98}]}, {"quantity": "the top electrode's electron barrier with the polarisation pointing away from it, less that with it pointing towards it, in eV", "methods_and_checks": ["Each is a shorted, periodic stack at 0 K, relaxed in r²SCAN+rVV10 in VASP from one domain, with interfaces that the learned potential PET-MAD proposed. The other methods are single points on that structure. The electrodes are strained onto the film, by amounts and in cells that can differ between members. An alloy is one ordered arrangement. A stack with an electrode of pure Fe, Co or Ni has collinear spin, and any other has no spin, even if it's magnetic. A barrier is the distance from the Fermi level to the film's band edge, extrapolated to its outermost cations along the straight line of the electrostatic potential at its middle's atoms, whose slope is the field. In a polar (001) fluorite that line is fitted with a tail from each face, which falls to 31% a plane, so its field is the one that the middle would have without the faces' distortions. A cubic electrode on a perovskite starts from one registry in both polarities, and otherwise each polarity has its own lowest interfaces. A change in their bonding can outweigh the imperfect screening, and reverse the sign. The barriers' changes on switching also miss our mark. Eight are a mean of 0.7 eV (130%) from measured ones, which is worse than guessing no change. SrRuO₃'s screening length on BaTiO₃ is 2.1 and 3.4 times two measured ones. An electrode twice as thick moved two stacks' changes by 0.05 eV (14 and 10%). Faces of nearly the same energy can have very different barriers, and the search can miss a lower one. Between HfO₂, Hf₀.₅Zr₀.₅O₂ and ZrO₂ on one electrode, beyond the usual shift between those films, 30% of the barriers differed by over 0.25 eV (14% of their mean), and the worst by 2.5 eV, which can reverse the change on switching. So such a difference may come from the face that was found, and not from the film or electrode."], "members": [{"member": "BaTiO₃", "note": "Its cell has 16 Å², with an electrode strained by up to 1%.", "r²SCAN+rVV10": -0.48, "PBEsol": -0.44, "LDA": -0.39, "RPBE": -0.43, "TASK": -0.55}, {"member": "PbTiO₃", "note": "Its cell has 15 Å², with an electrode strained by up to 1%.", "r²SCAN+rVV10": 0.35, "PBEsol": 0.31, "LDA": 0.34, "RPBE": 0.35, "TASK": 0.45}], "agreement": {"margin": 0.05, "all methods": {"on_each_member's_sign": {"agree": 2, "disagree": 0}, "on_each_pair's_order": {"agree": 1, "disagree": 0}}, "PBEsol against r²SCAN+rVV10": {"on_each_member's_sign": {"agree": 2, "disagree": 0}, "on_each_pair's_order": {"agree": 1, "disagree": 0}, "mean_difference": 0.0, "mean_absolute_difference_as_percent_of_the_mean_size": 9.6, "mean_absolute_difference_in_changes_between_members_as_percent_of_their_mean_size": 9.6}, "LDA against r²SCAN+rVV10": {"on_each_member's_sign": {"agree": 2, "disagree": 0}, "on_each_pair's_order": {"agree": 1, "disagree": 0}, "mean_difference": 0.04, "mean_absolute_difference_as_percent_of_the_mean_size": 12.0, "mean_absolute_difference_in_changes_between_members_as_percent_of_their_mean_size": 12.0}, "RPBE against r²SCAN+rVV10": {"on_each_member's_sign": {"agree": 2, "disagree": 0}, "on_each_pair's_order": {"agree": 1, "disagree": 0}, "mean_difference": 0.025, "mean_absolute_difference_as_percent_of_the_mean_size": 6.0, "mean_absolute_difference_in_changes_between_members_as_percent_of_their_mean_size": 6.0}, "TASK against r²SCAN+rVV10": {"on_each_member's_sign": {"agree": 2, "disagree": 0}, "on_each_pair's_order": {"agree": 1, "disagree": 0}, "mean_difference": 0.015, "mean_absolute_difference_as_percent_of_the_mean_size": 20.5, "mean_absolute_difference_in_changes_between_members_as_percent_of_their_mean_size": 20.5}}}, {"quantity": "the top electrode's effective screening length, in Å", "methods_and_checks": ["Each is a shorted, periodic stack at 0 K, relaxed in r²SCAN+rVV10 in VASP from one domain, with interfaces that the learned potential PET-MAD proposed. The other methods are single points on that structure. The electrodes are strained onto the film, by amounts and in cells that can differ between members. An alloy is one ordered arrangement. A stack with an electrode of pure Fe, Co or Ni has collinear spin, and any other has no spin, even if it's magnetic. A barrier is the distance from the Fermi level to the film's band edge, extrapolated to its outermost cations along the straight line of the electrostatic potential at its middle's atoms, whose slope is the field. In a polar (001) fluorite that line is fitted with a tail from each face, which falls to 31% a plane, so its field is the one that the middle would have without the faces' distortions. The effective screening length is ε₀ times the barrier's change on switching, over the displacement field's. A cubic electrode on a perovskite starts from one registry in both polarities, and otherwise each polarity has its own lowest interfaces. A change in their bonding can outweigh the imperfect screening, and reverse the sign. The barriers' changes on switching also miss our mark. Eight are a mean of 0.7 eV (130%) from measured ones, which is worse than guessing no change. SrRuO₃'s screening length on BaTiO₃ is 2.1 and 3.4 times two measured ones. An electrode twice as thick moved two stacks' changes by 0.05 eV (14 and 10%). Faces of nearly the same energy can have very different barriers, and the search can miss a lower one. Between HfO₂, Hf₀.₅Zr₀.₅O₂ and ZrO₂ on one electrode, beyond the usual shift between those films, 30% of the barriers differed by over 0.25 eV (14% of their mean), and the worst by 2.5 eV, which can reverse the change on switching. So such a difference may come from the face that was found, and not from the film or electrode."], "members": [{"member": "BaTiO₃", "note": "Its cell has 16 Å², with an electrode strained by up to 1%.", "r²SCAN+rVV10": -0.056}, {"member": "PbTiO₃", "note": "Its cell has 15 Å², with an electrode strained by up to 1%.", "r²SCAN+rVV10": 0.017}]}, {"quantity": "the field along the polarisation, in MV/cm", "methods_and_checks": ["Each is a shorted, periodic stack at 0 K, relaxed in r²SCAN+rVV10 in VASP from one domain, with interfaces that the learned potential PET-MAD proposed. The other methods are single points on that structure. The electrodes are strained onto the film, by amounts and in cells that can differ between members. An alloy is one ordered arrangement. A stack with an electrode of pure Fe, Co or Ni has collinear spin, and any other has no spin, even if it's magnetic. A barrier is the distance from the Fermi level to the film's band edge, extrapolated to its outermost cations along the straight line of the electrostatic potential at its middle's atoms, whose slope is the field. In a polar (001) fluorite that line is fitted with a tail from each face, which falls to 31% a plane, so its field is the one that the middle would have without the faces' distortions. A cubic electrode on a perovskite starts from one registry in both polarities, and otherwise each polarity has its own lowest interfaces. A change in their bonding can outweigh the imperfect screening, and reverse the sign. The barriers' changes on switching also miss our mark. Eight are a mean of 0.7 eV (130%) from measured ones, which is worse than guessing no change. SrRuO₃'s screening length on BaTiO₃ is 2.1 and 3.4 times two measured ones. An electrode twice as thick moved two stacks' changes by 0.05 eV (14 and 10%). Faces of nearly the same energy can have very different barriers, and the search can miss a lower one. Between HfO₂, Hf₀.₅Zr₀.₅O₂ and ZrO₂ on one electrode, beyond the usual shift between those films, 30% of the barriers differed by over 0.25 eV (14% of their mean), and the worst by 2.5 eV, which can reverse the change on switching. So such a difference may come from the face that was found, and not from the film or electrode."], "members": [{"member": "BaTiO₃", "note": "Its cell has 16 Å², with an electrode strained by up to 1%.", "r²SCAN+rVV10": 0.97, "PBEsol": 0.9, "LDA": 0.79, "RPBE": 0.89, "TASK": 1.13}, {"member": "PbTiO₃", "note": "Its cell has 15 Å², with an electrode strained by up to 1%.", "r²SCAN+rVV10": -0.7, "PBEsol": -0.63, "LDA": -0.69, "RPBE": -0.7, "TASK": -0.91}], "agreement": {"margin": 0.3, "all methods": {"on_each_member's_sign": {"agree": 2, "disagree": 0}, "on_each_pair's_order": {"agree": 1, "disagree": 0}}, "PBEsol against r²SCAN+rVV10": {"on_each_member's_sign": {"agree": 2, "disagree": 0}, "on_each_pair's_order": {"agree": 1, "disagree": 0}, "mean_difference": 0.0, "mean_absolute_difference_as_percent_of_the_mean_size": 8.4, "mean_absolute_difference_in_changes_between_members_as_percent_of_their_mean_size": 8.4}, "LDA against r²SCAN+rVV10": {"on_each_member's_sign": {"agree": 2, "disagree": 0}, "on_each_pair's_order": {"agree": 1, "disagree": 0}, "mean_difference": -0.085, "mean_absolute_difference_as_percent_of_the_mean_size": 11.4, "mean_absolute_difference_in_changes_between_members_as_percent_of_their_mean_size": 11.4}, "RPBE against r²SCAN+rVV10": {"on_each_member's_sign": {"agree": 2, "disagree": 0}, "on_each_pair's_order": {"agree": 1, "disagree": 0}, "mean_difference": -0.04, "mean_absolute_difference_as_percent_of_the_mean_size": 4.8, "mean_absolute_difference_in_changes_between_members_as_percent_of_their_mean_size": 4.8}, "TASK against r²SCAN+rVV10": {"on_each_member's_sign": {"agree": 2, "disagree": 0}, "on_each_pair's_order": {"agree": 1, "disagree": 0}, "mean_difference": -0.025, "mean_absolute_difference_as_percent_of_the_mean_size": 22.2, "mean_absolute_difference_in_changes_between_members_as_percent_of_their_mean_size": 22.2}}}]}